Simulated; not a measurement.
{"formula": "Ba11Ta6S26", "space_group": "P1", "property": "refractive index and optical absorption", "method": {"name": "r²SCAN+rVV10 by independent particles, moved to HSE06's gap, without excitons, local fields, phonons or spin–orbit coupling", "program": "dft", "known_error": "In our tests on 54 crystals with direct gaps over 1.2 eV, it missed the refractive index measured below the gap by 3% on average, while Abbe numbers were about a quarter too high, and absorption near the edge was often only half the measured."}, "notes": ["The onsets share the error of HSE06's gap. In our tests on 150 semiconductors to which it gave 1 to 4 eV, HSE06 missed the measured gap by 0.3 eV on average, and was up to about 1 eV too narrow in ionic ones."], "caution": "Some of these results are doubtful; see the notes after them.", "values": {"refractive_index_at_long_wavelengths": 2.66, "electronic_permittivity": 7.09, "refractive_index_at_589_nm": 3.12, "refractive_index_at_589_nm_by_polarisation": {"at 30° from c": 3.09, "at 38° from b": 3.13, "at 33° from a": 3.15}, "birefringence_at_long_wavelengths": 0.017, "birefringence_at_589_nm": 0.058, "abbe_number": null, "onset_of_direct_absorption_at_1_per_μm_eV": 1.69, "onset_above_band_gap_eV": 0.28, "onset_of_direct_absorption_at_10_per_μm_eV": 2.39, "direct_absorption_at_589_nm_per_μm": 5.0, "efficiency_of_an_ideal_solar_cell_0.5_μm_thick_by_direct_absorption_percent": 24.0}, "structure": {"cell": {"a": 6.818, "b": 11.958, "c": 14.323, "alpha": 97.41, "beta": 102.66, "gamma": 90.5}, "sites": [["Ba", "1a", 0, 0, 0], ["Ba", "1a", 0.019, 0.7003, 0.2077], ["Ba", "1a", 0.1018, 0.3572, 0.2148], ["Ba", "1a", 0.2034, 0.0632, 0.418], ["Ba", "1a", 0.2986, 0.4274, 0.5978], ["Ba", "1a", 0.4172, 0.1315, 0.8153], ["Ba", "1a", 0.5058, 0.4904, 0.003], ["Ba", "1a", 0.6066, 0.1599, 0.2045], ["Ba", "1a", 0.7152, 0.5562, 0.4205], ["Ba", "1a", 0.7844, 0.921, 0.5958], ["Ba", "1a", 0.9052, 0.628, 0.8088], ["Ta", "1a", 0.233, 0.7346, 0.4769], ["Ta", "1a", 0.3605, 0.7881, 0.714], ["Ta", "1a", 0.4774, 0.8101, 0.954], ["Ta", "1a", 0.7288, 0.2317, 0.4788], ["Ta", "1a", 0.8777, 0.2835, 0.7114], ["Ta", "1a", 0.9726, 0.3194, 0.9443], ["S", "1a", 0.0276, 0.5038, 0.0224], ["S", "1a", 0.0645, 0.6708, 0.612], ["S", "1a", 0.0563, 0.1808, 0.6057], ["S", "1a", 0.0862, 0.0938, 0.2097], ["S", "1a", 0.1652, 0.384, 0.8099], ["S", "1a", 0.1712, 0.8688, 0.8272], ["S", "1a", 0.2093, 0.5561, 0.3907], ["S", "1a", 0.2762, 0.9247, 0.6057], ["S", "1a", 0.2744, 0.2515, 0.0225], ["S", "1a", 0.3251, 0.7509, 0.0628], ["S", "1a", 0.417, 0.8192, 0.3888], ["S", "1a", 0.4181, 0.6396, 0.8247], ["S", "1a", 0.4479, 0.3046, 0.3916], ["S", "1a", 0.5146, 1.0032, 0.0064], ["S", "1a", 0.5404, 0.6806, 0.6015], ["S", "1a", 0.5647, 0.1758, 0.6094], ["S", "1a", 0.6611, 0.8828, 0.8004], ["S", "1a", 0.6715, 0.3764, 0.8186], ["S", "1a", 0.7082, 0.4952, 0.211], ["S", "1a", 0.7034, 0.0514, 0.3988], ["S", "1a", 0.7657, 0.2515, 0.0296], ["S", "1a", 0.791, 0.4235, 0.6054], ["S", "1a", 0.8048, 0.7564, 0.0062], ["S", "1a", 0.9187, 0.7969, 0.406], ["S", "1a", 0.9205, 0.1378, 0.8187], ["S", "1a", 0.9579, 0.3097, 0.4053]], "relaxed_in": "r²SCAN+rVV10", "starting_structure": "a calculated one from the Alexandria database"}, "ground_state": {"method": "r²SCAN+rVV10", "program": "dft", "energy_above_hull_meV_per_atom": 22, "magnetic_order": "none"}, "notes_on_the_results": {"notes": ["Every transition is moved up by 0.48 eV, which makes the least direct gap 1.40 eV, as in HSE06. That is also its band gap.", "The transition across r²SCAN+rVV10's least direct gap, at Γ, is forbidden or nearly so: its Kane energy 2|p|²/m is under 0.01 eV. The first transition at that point whose mean Kane energy is 1 eV or more lies 1.14 eV higher.", "Some polarisation reaches 1 per μm at 1.61 eV, and at 1.75 eV all of them do, a spread of 0.14 eV. The first polarisation lies at 25° from a and the last at 27° from c, 90° apart.", "Up to 8 eV, the mean ε₂, smoothed by 0.1 eV, has peaks of 7.6 at 3.1 eV and 7.0 at 5.9 eV.", "Light of 589 nm lies above the direct gap, so the index there is the real part of a complex one, which we haven't tested and which can change fast with the wavelength. The mean index rises by 0.2704 from 656 to 486 nm, for an Abbe number of 7.9, which doesn't count, since the crystal absorbs at or near those wavelengths.", "Sunlight (AM1.5G) offers 32.8 mA/cm² above the band gap of 1.40 eV, of which a film 500 nm thick on a mirror, with no reflection at its front, absorbs 23.8. With only the radiative loss of a perfect absorber with that gap, a film's efficiency would be 24.0%.", "The remaining notes are on the crystal's structure and ground state.", "At its size, the gap in r²SCAN+rVV10 is typically 20 to 40% too narrow, by our tests, and can be under half the real one."]}, "run_times": {"this_property": ["HSE06 single point with band energies (43 atoms, 4 k-points, bands at 6 k-points): 65 s on 32 vCPUs (AMD EPYC).", "HSE06 single point (43 atoms, 4 k-points): 30 s on 32 vCPUs (AMD EPYC).", "r²SCAN+rVV10 single point with independent-particle optics (43 atoms, 36 k-points, 18-point k-mesh for the optics, 459 bands, k·p interpolation between the k-points): 3.2 min on 16 vCPUs (AMD EPYC).", "r²SCAN+rVV10 single point with independent-particle optics (43 atoms, 36 k-points, 1 k-point for the optics, 149 empty bands): 3.0 min on 16 vCPUs (AMD EPYC).", "Together these used 2.5 vCPU-hours."]}}